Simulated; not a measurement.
{"formula": "SrGa2S4", "space_group": "Fddd", "property": "the electronic and static permittivities, Born charges and optical vibrations at Γ", "method": {"name": "the dielectric response, starting from the crystal as relaxed in revPBE", "program": "our DFT code", "run_in": "revPBE", "as_run": ["Our DFT code calculated the response to a field and the vibrations at Γ by perturbation theory in revPBE, for the relaxed crystal. The k-mesh may be coarse for the vibrations. It wasn't refined further, since a small error in their forces would change the static permittivity by under 4%."], "by_quantity": ["birefringence: revPBE, of the electrons alone, at long wavelengths; in size", "refractive index: revPBE, of the electrons alone, at long wavelengths"], "in_general": "Perturbation theory gives the electronic permittivity and, except in most magnets, the Born charges. Where it can't take the ground state's functional, another stands in. Harmonic vibrations give the ions' part. Against measurements, r²SCAN's electronic permittivity was typically 5% off (HSE06's 2%), at worst 31% high or 66% low, and the top frequency 3%. Across 120 crystals, r²SCAN's static permittivity was typically 4% off below 20, and 21% above. Our DFT code gives the electrons' response and force constants. A repeat uses VASP. Our own scripts take slopes where runs give only forces or Berry phases, impose symmetry and sum rules, find the modes, and apply Gonze and Lee's formulas."}, "notes": ["Our DFT code calculated the response to a field and the vibrations at Γ by perturbation theory in revPBE, for the relaxed crystal. The k-mesh may be coarse for the vibrations. It wasn't refined further, since a small error in their forces would change the static permittivity by under 4%."], "structure": {"origin_choice": 2, "cell": {"a": 12.469, "b": 20.984, "c": 21.594}, "sites": [["Sr", "8a", 0.125, 0.125, 0.125], ["Sr", "8b", 0.125, 0.125, 0.625], ["Sr", "16g", 0.125, 0.125, 0.3734], ["Ga", "32h", 0.0866, 0.3031, 0.2499], ["Ga", "32h", 0.1229, 0.2638, 0.7505], ["S", "32h", 0.001, 0, 0.9193], ["S", "32h", 0.0011, 0.2503, 0.6696], ["S", "32h", 0.0074, 0.3462, 0.4991], ["S", "32h", 0.016, 0.0759, 0.7509]], "relaxed_in": "revPBE", "starting_structure": "a calculated one from the Materials Project"}, "values": {"electronic_permittivity": 5.01, "static_permittivity": 10.1, "refractive_index": 2.238, "birefringence": 0.254, "lowest_optical_vibration_at_Γ_in_cm⁻¹": 48, "highest_vibration_at_Γ_without_the_longitudinal_shift_in_cm⁻¹": 379, "highest_vibration_at_Γ_with_the_longitudinal_shift_in_cm⁻¹": 379}, "notes_on_the_results": {"notes": ["Electronic permittivity ε∞, with the ions held: 5.54 along a, 5.09 along b and 4.40 along c, with a mean of 5.01. Well below the gap and above the vibrations, the mean gives a refractive index of 2.238, and the birefringence is 0.254.", "Born charges in e, as means over directions, with their range over an element's sites: Sr +2.63 to +2.65, Ga +2.52 to +2.58, S −1.99 to −1.90.", "Static permittivity, with the ions free and the cell held: 10.5 along a, 10.7 along b and 9.09 along c, with a mean of 10.1. Of the 5.10 that the ions add to the mean, 0.83 comes from the vibration at 94 cm⁻¹ (kinetic energy 69% Sr, 20% Ga and 11% S), 0.53 from that at 192 cm⁻¹ (77% S and 19% Ga) and 0.43 from that at 171 cm⁻¹ (86% S). The lowest vibration that adds 0.1 or more is at 81 cm⁻¹ (46% Sr, 28% Ga and 26% S), and adds 0.34. The polar vibrations' mean frequency, weighted by what each adds and taken over inverse squares, is 128 cm⁻¹.", "Optical vibrations at Γ, without the longitudinal shift, run from 48 to 379 cm⁻¹, and number 165. The lowest one's kinetic energy is 58% Ga and 41% S, and the highest one's 70% S and 30% Ga. With the field that a long polar wave brings, the highest frequency in any direction is 379 cm⁻¹."]}, "run_times": {"this_calculation": ["Our DFT code, revPBE DFPT Γ-point phonons, permittivity and Born charges with their ground state (56 atoms, 2×2×2 k-mesh, 2×2×2 k-mesh for the density and further k-points of its own for the field's response): 3.9 min on 16 vCPUs (Intel Xeon)."]}}